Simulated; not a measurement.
{"formula": "Ti2PS", "space_group": "R3m", "property": "relaxed structure and formation energy", "method": {"name": "r²SCAN", "program": "dft", "known_error": "On compounds other than oxides and halides in our tests, it missed measured formation enthalpies by 0.06 eV per atom and volumes by 1.6% on average. Its competing phases and elements may have used any of our builds. Put on one zero, their energies agreed within 0.13 meV per atom in nine of ten, but about one magnetic run in fifty ended in another state."}, "notes": ["A learned potential took the relaxation's first steps, and DFT finished it. No distortion of lower symmetry was looked for, except any that an order of spins or orbitals brings, so the crystal may be unstable against one.", "The hull is built from a list of measured and predicted phases of these elements, in the same method. Most of those were relaxed by a learned potential and then loosely by DFT, which in a few left the potential's cell as it was.", "In our tests the cohesive energies of 22 transition metals missed by 0.4 eV per atom on average, and a compound carries its elements' errors in proportion.", "The states at the Fermi level are averaged over about 0.1 eV.", "A label such as Ti1 counts that element's sites, in the structure's order.", "Our list of phases has no other structure of this formula, so none was compared."], "values": {"formation_energy_eV_per_atom": -1.363, "energy_above_hull_meV_per_atom": 120, "cohesive_energy_eV_per_atom": 5.29, "band_gap_eV": 0.0, "states_at_fermi_level_per_eV_per_atom": 0.73, "unenhanced_sommerfeld_coefficient_mJ_per_K2_per_mol_of_atoms": 1.71, "density_g_per_cm3": 4.27, "volume_Å3_per_atom": 15.44, "magnetic_order": "none", "list_of_orders": [{"order": "spins opposed in all of the Ti1–Ti1 pairs at 6.34 Å (0.2 μB on Ti)", "energy_meV_per_magnetic_atom": -1.1}, {"order": "no moments", "energy_meV_per_magnetic_atom": 0}], "dimensions_of_bonding": 3, "is_polar": true, "nearest_neighbours_Å": {"Ti–P": 2.42, "Ti–S": 2.54}, "neighbours": {"Ti1": "3 P at 2.42 Å, 3 S at 2.54 Å and 10 Ti (1 at 3.26, 3 at 3.40 and 6 at 3.44 Å) [TiP₃S₃ octahedron, angles 85 to 92°]", "Ti2": "3 P at 2.42 Å, 3 S at 2.59 Å and 10 Ti (1 at 3.26, 3 at 3.40 and 6 at 3.44 Å) [TiP₃S₃ trigonal prism]", "P": "6 Ti at 2.42 Å", "S": "6 Ti (3 at 2.54 and 3 at 2.59 Å)"}, "lowest_mixture_of_other_formulas": [{"formula": "TiP", "space_group": "P6_3/mmc", "share_of_atoms": 0.5, "formation_energy_eV_per_atom": -1.314, "structure_is_from": "the Materials Project"}, {"formula": "TiS", "space_group": "P-6m2", "share_of_atoms": 0.5, "formation_energy_eV_per_atom": -1.651, "structure_is_from": "the Materials Project"}], "energy_above_that_mixture_meV_per_atom": 120}, "structure": {"cell": {"a": 3.441, "c": 18.063}, "sites": [["Ti", "3a", 0, 0, 0], ["Ti", "3a", 0, 0, 0.1803], ["P", "3a", 0, 0, 0.5902], ["S", "3a", 0, 0, 0.4212]], "relaxed_in": "r²SCAN", "before_relaxation": {"source": "a calculated one from the Alexandria database", "space_group": "R3m", "cell": {"a": 3.439, "c": 18.137}, "sites": [["Ti", "3a", 0, 0, 0], ["Ti", "3a", 0, 0, 0.1789], ["P", "3a", 0, 0, 0.5895], ["S", "3a", 0, 0, 0.4211]]}}, "notes_on_the_results": {"notes": ["Through its 3 P and 3 S, each Ti shares a face with 1 Ti, edges with 9 Ti, and corners with 9 Ti (Ti–S/P–Ti 134 to 180°).", "The formation energy is relative to ω-Ti (lower in r²SCAN than its usual form), black P (measured enthalpies usually start from red P or else from white P, which lies higher) and orthorhombic S₈.", "No state is clearly lower than this one, of those found from eight collinear starts. The list's distances and energies, per magnetic atom, are from rougher runs with fewer k-points, on the structure relaxed from parallel spins. With the two compared states relaxed and with the full k-points, the lowest of them lies 0.2 meV per magnetic atom below this state, which is too little to count. The atoms that count as magnetic here are half of the Ti."]}, "run_times": {"relaxation_and_ground_state": ["The learned potential PET-MAD, first guess at the structure, which DFT may not use (4 atoms): 15 s on 4 vCPUs (AMD EPYC).", "r²SCAN single point, 15 runs: from 3 s (4 atoms, 500 k-points, light settings) to 21 s (8 atoms, 289 k-points, spin-polarised, light settings) on 4 vCPUs, summing to 2.3 min.", "r²SCAN single point (8 atoms, 2,000 k-points, spin-polarised): 27 s on 16 vCPUs (Intel Xeon).", "r²SCAN relaxation (4 atoms, 722 k-points, 5 steps): 7 s on 4 vCPUs (AMD EPYC).", "r²SCAN relaxation (4 atoms, 4,000 k-points, 5 steps): 19 s on 16 vCPUs (AMD EPYC).", "r²SCAN single point with band energies (4 atoms, 864 k-points, bands at 396 k-points): 7 s on 4 vCPUs (AMD EPYC).", "Together these used 23 vCPU-minutes."]}}